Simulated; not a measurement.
{"formula": "ScSiSe3", "space_group": "R-3", "property": "Seebeck coefficient against doping and temperature", "of": {"carriers": "electrons"}, "method": {"name": "Boltzmann equation at a constant relaxation time, on HSE06's bands with spin–orbit coupling, as our own script fitted them to its levels and r²SCAN's", "program": "The DFT code and BoltzTraP2 26.3.1"}, "notes": ["BoltzTraP2 interpolated the bands from 294 k-points that symmetry leaves distinct, and misses further points near the edges by about 1 meV.", "Each mass is that of one parabolic band with as many electrons and the same conductivity or Seebeck coefficient.", "While one sign of carrier conducts, the coefficient depends on how the relaxation time changes with energy, and not on its length. The second set of values has scattering in proportion to the density of states, which in doped crystals missed measurements by more, nearly always falling short, and sometimes had the wrong sign.", "The highest power factor is sought among the dopings of 10¹⁷ to 10²¹ per cm³ that give the coefficient the carriers' own sign, and leave the Fermi level within 0.5 eV of the gap.", "Doping only moves the Fermi level in the static crystal's bands, which is crude at 10²¹ per cm³. Phonon drag and polarons are left out, and whether the crystal can be so doped or so heated isn't calculated.", "The remaining notes are on the crystal's structure and ground state.", "The gap in r²SCAN+rVV10 is typically 20 to 30% too narrow, by our tests."], "caution": "Some of these results are doubtful; see the notes after them.", "structure": {"cell": {"a": 6.492, "c": 19.977}, "sites": [["Sc", "6c", 0, 0, 0.1664], ["Si", "6c", 0, 0, 0.4437], ["Se", "18f", -0.0004, 0.34, 0.5857]], "relaxed_in": "r²SCAN+rVV10", "starting_structure": "a guess, made by putting other elements into another crystal's structure, and relaxing or resizing it with learned potentials"}, "values": {"net_doping_per_cm3": [1e+18, 1e+19, 1e+20, 1e+21], "seebeck_coefficient_microvolt_per_K": {"300 K": [-612, -414, -216, -57], "600 K": [-680, -482, -284, -104], "900 K": [-719, -521, -323, -132]}, "seebeck_coefficient_with_scattering_by_density_of_states_microvolt_per_K": {"300 K": [-598, -400, -202, -28], "600 K": [-659, -460, -263, -91], "900 K": [-708, -509, -312, -138]}, "seebeck_coefficient_by_axis_microvolt_per_K": {"a": {"300 K": [-612, -414, -216, -57], "600 K": [-680, -482, -284, -104], "900 K": [-719, -521, -323, -132]}, "c": {"300 K": [-615, -417, -220, -50], "600 K": [-671, -473, -274, -72], "900 K": [-694, -496, -296, -89]}}, "conductivity_over_relaxation_time_1e18_per_ohm_m_s": {"300 K": [0.035, 0.35, 3.5, 29], "600 K": [0.032, 0.32, 3.1, 27], "900 K": [0.029, 0.29, 2.8, 26]}, "conductivity_over_relaxation_time_by_axis_1e18_per_ohm_m_s": {"a": {"300 K": [0.053, 0.52, 5.2, 43], "600 K": [0.047, 0.47, 4.7, 41], "900 K": [0.043, 0.43, 4.3, 39]}, "c": {"300 K": [0.00015, 0.0015, 0.014, 0.13], "600 K": [0.00013, 0.0013, 0.013, 0.1], "900 K": [0.00011, 0.0011, 0.011, 0.085]}}, "fermi_level_above_the_conduction_band_bottom_eV": {"300 K": [-0.13, -0.07, -0.01, 0.13], "600 K": [-0.31, -0.19, -0.06, 0.12], "900 K": [-0.5, -0.32, -0.13, 0.1]}, "conductivity_mass_in_electron_masses": {"300 K": [0.8, 0.8, 0.81, 0.98], "600 K": [0.89, 0.89, 0.9, 1.0], "900 K": [0.98, 0.98, 0.99, 1.1]}, "seebeck_mass_in_electron_masses": {"300 K": [2.5, 2.5, 2.4, 1.9], "600 K": [2.1, 2.1, 2.1, 1.9], "900 K": [1.9, 1.9, 1.9, 1.7]}, "highest_power_factor_over_relaxation_time_1e10_W_per_m_K2_s": {"300 K": 17, "600 K": 34, "900 K": 48}, "doping_at_that_power_factor_per_cm3": {"300 K": 2e+20, "600 K": 4e+20, "900 K": 6e+20}, "seebeck_coefficient_at_that_power_factor_microvolt_per_K": {"300 K": -168, "600 K": -164, "900 K": -175}, "gap_of_these_bands_eV": 2.02}, "ground_state": {"method": "r²SCAN+rVV10", "program": "dft", "energy_above_hull_meV_per_atom": 0, "magnetic_order": "none"}, "notes_on_the_results": {"notes": ["The bands are r²SCAN's, corrected by a fit to HSE06's own levels at 34 k-points. Near the edges the fit misses a point that is left out of it by about 5 meV, on average.", "The bands have a gap of 2.02 eV, against a gap of 1.47 eV in r²SCAN with spin–orbit coupling.", "Within 0.3 eV of their bottom, the conduction bands have minima at a point near k = (0.33, 0.33, 0.38) (2 valleys). Here k is in the reciprocal axes of the conventional cell. Valleys with a barrier of under 15 meV between them count as one.", "The values without an axis are for grains of all orientations side by side. It can conduct under 5% as well along c as it does at best, so the coefficient there is of little use."], "on_the_method": {"known_error": "In our only tests with gaps over 1 eV in r²SCAN, on three oxides and TiCoSb, whose gaps reach 2.2 eV, it fell short of all 14 measured coefficients, typically by a third."}}, "run_times": {"this_property": ["r²SCAN single point, 2 runs (10 atoms): 7 s (50 k-points) and 13 s (196 k-points) on 4 vCPUs (AMD EPYC).", "r²SCAN single point with band energies, 3 runs (10 atoms, 50 k-points): from 10 s (bands at 15 k-points) to 16 s (bands at 65 k-points) on 4 vCPUs (AMD EPYC), summing to 41 s.", "r²SCAN+SOC single point with band energies, 6 runs (10 atoms, 50 k-points): from 9 s (bands at 4 k-points) to 32 s (bands at 95 k-points) on 16 vCPUs (AMD EPYC), summing to 2.2 min.", "Gaussian-process model of a hybrid's correction to the bands, 3 runs: 1 s each on 4 vCPUs, summing to 3 s.", "HSE06+SOC single point with band energies, 2 runs (10 atoms, 16 k-points, light settings): 2.1 min (bands at 12 k-points) and 3.0 min (bands at 18 k-points) on 16 vCPUs (AMD EPYC).", "BoltzTraP2, band interpolation and Boltzmann transport (10 atoms, 8 bands, 294 irreducible k-points): 6 s on 4 vCPUs (Intel Xeon).", "BoltzTraP2, band interpolation and search for valleys (10 atoms, 8 bands, 294 irreducible k-points): 4 s on 4 vCPUs (Intel Xeon).", "Together these used 2.0 vCPU-hours."]}}